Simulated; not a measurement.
{"formula": "PdSe", "space_group": "P4_2/m", "property": "vacancy", "of": {"defect": "Pd vacancy", "site": ["Pd", "2e", 0, 0, 0.25], "charge": 0}, "method": {"name": "r²SCAN supercell, relaxed in a fixed cell", "program": "dft", "known_error": "In 25 pure metals the vacancy's energy was 0.3 eV from the measured one on average and up to 1.1 eV off; no alloy or metallic compound was checked, and of magnetic compounds only two oxides, whose O vacancies were 0.3 and 0.9 eV too high."}, "notes": ["It is in a supercell of 48 atoms that repeats every 9.6 Å.", "In the compound the chemical potential of Pd is at most its element's, and wherever it is lower, the vacancy costs less by as much.", "An element's sites are numbered in the order in which the structure lists them."], "caution": "The crystal's structure or ground state is in some doubt; see the notes after the results.", "values": {"formation_energy_with_its_atom_put_in_its_element_eV": 1.96, "the_same_with_no_atom_moved_eV": 2.06, "element_as": "fcc Pd (space group Fm-3m, ferromagnetic in r²SCAN, unlike the real metal; the moments lower it by about 10 meV per atom)", "change_of_net_moment_muB": 0.0}, "structure": {"cell": {"a": 6.789, "c": 6.96}, "sites": [["Pd", "2c", 0, 0.5, 0], ["Pd", "2e", 0, 0, 0.25], ["Pd", "4j", 0.4683, 0.2599, 0], ["Se", "8k", 0.1935, 0.3077, 0.229]], "relaxed_in": "r²SCAN", "starting_structure": "a calculated one from the Materials Project"}, "ground_state": {"method": "r²SCAN", "program": "dft", "energy_above_hull_meV_per_atom": 0, "magnetic_order": "none"}, "notes_on_the_results": {"notes": ["Of the sites that DFT relaxed, the cheapest is Pd2.", "Relaxing moves the nearest atoms: 4 Se by 0.01 Å outwards on average.", "A learned potential (PET-OMat) gave DFT its first guesses, and found no other low minimum by pushing the atoms around this vacancy. Also relaxed: Pd3, 0.04 eV higher (its largest move is Pd's 0.17 Å); Pd1, 0.11 eV higher (its largest move is Se's 0.10 Å).", "The remaining notes are on the crystal's structure and ground state.", "The ground state's bands, in r²SCAN, touch or overlap only slightly, and that functional can close a real gap."]}, "run_times": {"this_property": ["The learned potential PET-OMat, relaxations of a supercell with a vacancy (47 atoms, 3 defect positions): 39 s on 16 vCPUs (Intel Xeon).", "r²SCAN relaxation in a fixed cell, 4 runs (3×3×3 k-mesh): from 76 s to 2.3 min (both of those: 47 atoms, 5 steps) on 16 vCPUs (AMD EPYC), summing to 7.2 min.", "r²SCAN single point, 13 runs: from 48 s (47 atoms, 3×3×3 k-mesh) to 5.6 min (47 atoms, 168 k-points) on 16 vCPUs, summing to 33 min.", "r²SCAN single point (16 atoms, 81 k-points): 25 s on 4 vCPUs (AMD EPYC).", "Together these used 11 vCPU-hours.", "Its runs, timed or not, include those on the perfect crystal, but not any shared ones behind its element's energy."]}}